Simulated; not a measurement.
{"formula": "Nb2N", "space_group": "Pnnm", "property": "optical response and colour of a metal", "method": {"name": "r²SCAN", "program": "dft", "known_error": "In our tests on 21 metals, its reflectance near 633 nm missed the measured one by 4 percentage points in the median, but by 19 to 28 in copper, TiN and AuAl₂, and in an earlier test by 38 in VN."}, "notes": ["The spectrum is that of independent particles, without local fields or spin–orbit coupling. The free electrons' damping isn't calculated, but taken as 0.1 eV. The transitions between bands are smeared by 0.1 eV, and their lifetimes, which would smooth peaks and dips, are left out.", "A reflectance is a flat surface's at normal incidence, and the colour is that of its mirror reflection in daylight. They and ε are means over polarisations. The film is free-standing and has that mean ε, and the sunlight is AM1.5G. The sphere is far smaller than the wavelength, and a value for a range is a mean over photon energy.", "The lowest plasmon is taken as the first energy at which ε₁ rises through zero with an ε₂ under 2, or under 5 if that zero is sharp. The strongest peak of energy loss can lie far higher. Over 8 eV ε₁ often grazes zero, so the plasmon can be many eV wide, and another zero could have counted. Its energy hasn't been tested against measurement."], "structure": {"cell": {"a": 4.916, "b": 5.42, "c": 3.031}, "sites": [["Nb", "4g", 0.2413, 0.3382, 0], ["N", "2a", 0, 0, 0]], "relaxed_in": "r²SCAN", "starting_structure": "a calculated one from the Open Quantum Materials Database"}, "values": {"unscreened_plasma_energy_of_free_electrons_eV": 5.23, "least_unscreened_plasma_energy_over_polarisations_eV": 4.75, "polarisation_of_plasmon_and_onset": "along a", "lowest_plasmon_eV": 20.6, "interband_onset_eV": null, "reflectance_percent": {"450 nm": 49, "550 nm": 52, "633 nm": 52, "650 nm": 52}, "permittivity_at_633_nm": {"ε1": 3.1, "ε2": 20}, "interband_ε2": {"0.5 eV": 41, "0.75 eV": 34, "1 eV": 26, "1.25 eV": 28, "1.5 eV": 26, "2 eV": 20, "3 eV": 16, "5 eV": 12}, "colour_CIELAB": {"L*": 77, "a*": -1, "b*": 2, "C*": 2}, "sunlight_absorbed_by_an_opaque_piece_percent": 43, "daylight_through_a_10_nm_film_percent": 22, "width_of_hyperbolic_range_eV": 0.0, "absorption_of_a_small_sphere_in_water_um2_per_um3": {"400 to 700 nm": 13, "700 to 1350 nm": 5.1}, "mean_interband_ε2_from_800_to_2500_nm": 30}, "ground_state": {"method": "r²SCAN", "program": "dft", "energy_above_hull_meV_per_atom": 37, "magnetic_order": "none"}, "notes_on_the_results": {"notes": ["The free electrons' plasma energy is 5.23 eV (5.9 along a, 4.9 along b and 4.8 along c). The plasmon is given for light polarised along a, where the crystal conducts best. That polarisation's ε₁ first rises through zero at 1.91 eV, but with an ε₂ of 16 that is too damped to count as a plasmon. The lowest zero that is sharp, or has little loss, is the plasmon at 20.60 eV.", "For light polarised along a, the ε₂ of the transitions between bands is already over 1 at 0.3 eV, the lowest energy that is looked at, so no onset is given. A clear window, in which it stays under 1 just above the plasmon, is looked for only where the plasmon lies under 5 eV.", "At 633 nm, depending on the polarisation, it reflects 48% along a, 57% along b and 51% along c, a contrast of 9 points.", "The absorption of a small sphere of it in water has no strong, clear peak between 0.5 and 5 eV, but rises to 45 μm² per μm³ by 5 eV. The sphere's plasmon needs ε₁ near −3.5 and a small ε₂.", "From 3.50 eV to 4.97 eV, ε₁ is negative for one polarisation and positive for another, and that is the widest of several such stretches. But to count as hyperbolic it has to be larger in size than ε₂ in both, and no such range is 0.05 eV wide. Within that stretch it comes nearest at 3.99 eV, where ε is −2.8 + 14i along a, 2.5 + 13i along b and 1.1 + 18i along c.", "The remaining notes are on the crystal's structure and ground state.", "The crystal lies 37 meV per atom above another structure of this formula, one from the Materials Project in space group P-31m."]}, "run_times": {"this_property": ["r²SCAN single point with independent-particle optics (6 atoms, 672 k-points, 46 empty bands): 26 min on 4 vCPUs (AMD EPYC)."]}}